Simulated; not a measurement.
{"formula": "Ca3Ge5", "space_group": "Cmcm", "property": "relaxed structure and formation energy", "method": {"name": "r²SCAN", "program": "dft", "known_error": "On alloys and other crystals with few anions or none in our tests, it missed measured formation enthalpies by 0.05 eV per atom and volumes by 1.5% on average. Its competing phases and elements may have used any of our builds. Put on one zero, their energies agreed within 0.13 meV per atom in nine of ten, but about one magnetic run in fifty ended in another state."}, "notes": ["A learned potential took the relaxation's first steps, and DFT finished it. No distortion of lower symmetry was looked for, except any that an order of spins or orbitals brings, so the crystal may be unstable against one.", "The hull is built from a list of measured and predicted phases of these elements, in the same method. Most of those were relaxed by a learned potential and then loosely by DFT, which in a few left the potential's cell as it was.", "The states at the Fermi level are averaged over about 0.1 eV.", "A label such as Ca1 counts that element's sites, in the structure's order.", "The formation energy is relative to fcc Ca and diamond Ge."], "values": {"formation_energy_eV_per_atom": -0.54, "energy_above_hull_meV_per_atom": 69, "cohesive_energy_eV_per_atom": 3.75, "band_gap_eV": 0.0, "states_at_fermi_level_per_eV_per_atom": 0.35, "unenhanced_sommerfeld_coefficient_mJ_per_K2_per_mol_of_atoms": 0.83, "density_g_per_cm3": 4.45, "volume_Å3_per_atom": 22.53, "magnetic_order": "none", "dimensions_of_bonding": 3, "is_polar": false, "nearest_neighbours_Å": {"Ge–Ge": 2.6, "Ca–Ge": 2.98}, "neighbours": {"Ca1": "9 Ge at 2.98 to 3.39 Å", "Ca2": "10 Ge at 3.08 to 3.33 Å", "Ge1": "4 Ge (2 at 2.60 and 2 at 2.73 Å) and 5 Ca (1 at 3.10 and 4 at 3.13 Å)", "Ge2": "4 Ge (2 at 2.63, 1 at 2.73 and 1 at 3.11 Å) and 6 Ca at 2.98 to 3.28 Å", "Ge3": "3 Ge (1 at 2.60 and 2 at 2.63 Å) and 6 Ca at 3.08 to 3.39 Å"}, "shortest_distances_of_other_pairs_Å": {"Ca–Ca": 3.88}, "lowest_mixture_of_other_formulas": [{"formula": "CaGe2", "space_group": "R-3m", "share_of_atoms": 0.75, "formation_energy_eV_per_atom": -0.56, "structure_is_from": "the Materials Project"}, {"formula": "CaGe", "space_group": "Cmcm", "share_of_atoms": 0.25, "formation_energy_eV_per_atom": -0.757, "structure_is_from": "the Materials Project"}], "energy_above_that_mixture_meV_per_atom": 69}, "structure": {"cell": {"a": 9.572, "b": 7.78, "c": 9.682}, "sites": [["Ca", "4c", 0, 0.1593, 0.25], ["Ca", "8e", 0.2974, 0, 0], ["Ge", "4c", 0, 0.5575, 0.25], ["Ge", "8f", 0, 0.1867, 0.5568], ["Ge", "8g", 0.1922, 0.7932, 0.25]], "relaxed_in": "r²SCAN", "before_relaxation": {"source": "a guess, made by putting other elements into another crystal's structure, and relaxing or resizing it with learned potentials", "space_group": "Cmcm", "cell": {"a": 9.578, "b": 7.8, "c": 9.662}, "sites": [["Ca", "4c", 0, 0.1598, 0.25], ["Ca", "8e", 0.3006, 0, 0], ["Ge", "4c", 0, 0.5597, 0.25], ["Ge", "8f", 0, 0.1776, 0.5585], ["Ge", "8g", 0.1918, 0.7928, 0.25]]}}, "notes_on_the_results": {"notes": ["Another structure of this formula, one built by analogy with a form of Yb₃Ge₅, in space group P-62m, lies 14 meV per atom below the crystal. That structure has a formation energy of −0.555 eV per atom and 23.5 Å³ per atom, and is listed with 8 atoms in its primitive cell. On its own mesh of k-points, that structure's gap is zero in r²SCAN.", "The relaxed crystal is itself among the listed phases, one built by analogy with a form of Eu₃Ge₅.", "No moments survive from a start with parallel spins."]}, "run_times": {"relaxation_and_ground_state": ["The learned potential PET-MAD, first guess at the structure, which DFT may not use (16 atoms): 15 s on 4 vCPUs (Intel Xeon).", "r²SCAN single point, 2 runs (16 atoms): 19 s (96 k-points, light settings) and 28 s (32 k-points, spin-polarised) on 4 vCPUs (Intel Xeon).", "r²SCAN single point, 2 runs (16 atoms): 12 s (96 k-points, spin-polarised, light settings) and 24 s (240 k-points) on 16 vCPUs (Intel Xeon).", "r²SCAN relaxation, 2 runs (16 atoms): 7 s (108 k-points, 6 steps) and 29 s (240 k-points, 4 steps) on 16 vCPUs.", "r²SCAN single point with band energies (16 atoms, 144 k-points, bands at 147 k-points): 37 s on 16 vCPUs (Intel Xeon).", "Together these used 33 vCPU-minutes."]}}